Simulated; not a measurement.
{"film": "amorphous Ta₃N₅", "guest": "Pt", "charge": "+2", "method": "Plane-wave PAW DFT in our DFT code, at Γ, in fixed periodic cells with one added atom of the guest. Many starts were proposed by a learned potential, and r²SCAN found every structure here, with a cutoff of 330 eV, coarse grids and a held total spin. Energies are single points at those structures, with a free spin and the program's search for lower electronic states, in r²SCAN, r²SCAN+rVV10 and PBEsol at 570 eV, and in HSE06 and DD-PBE0 at 510 eV. (The cutoffs are smooth, and the program's warnings quote their upper ends, 10% higher.) Another method may prefer another site, spin or path than r²SCAN's. DD-PBE0 is PBE0 with 1/ε∞ of exact exchange, here 0.11. A full shell with a wide gap was tested for a magnetic state only in r²SCAN. There is no spin–orbit coupling, and no thermal or zero-point term. A cell's highest filled and lowest empty Kohn–Sham levels are given where they lie at the guest, shifted for its images, which can put them outside the gap.", "cells": "The film is modelled by 5 periodic cells, with no surface, which were chosen from 8 for a low energy and a wide gap. They were quenched from the melt, with springs to keep hot anions from pairing: 3 by the learned potential NEP89, under 1 GPa, at a median of about 40 K/ps and 2 by the learned potential PET-MAD-S 1.6 at a median of about 300 K/ps. The learned potential PET-MAD-S 1.6 then annealed each briefly and kept whichever of 230 or more local disturbances lowered it, and r²SCAN+rVV10 relaxed it to zero stress. This record uses 2 of them.", "check_against_measurements": "This film and charge haven't been checked. In the method's main check, which it missed, singly charged ions' barriers in SiO₂ and As₂Se₃ were about a quarter too low. Six looser comparisons were from 56% too low to 31% too high, and four disputed or doubtful measurements were missed by factors of 2 to 9.", "known_errors": "Cells' barriers scatter by a median 21% of their mean. A missed chain leaves a barrier too high, and a missed site too low. Searched twice as hard from another seed, 11 barriers under 2.8 eV moved by a mean of 7% (37% at worst). Higher ones are usually too high: 11 moved by a mean of 12% (39% at worst), mostly downwards. The RPA, at r²SCAN's structures, differed from 113 full shells' barriers by a mean of 4%, and VASP's r²SCAN from 14 barriers by 1%. In cells four times as large, 9 barriers at charge +1 moved by a mean of 1.4%, and 3 other saddles weren't found again. Real films have rarer and deeper traps, and other defects, than a few small cells do.", "film_alone": {"atoms_in_a_cell": {"N": 70, "Ta": 42}, "density_g_per_cm3": 10.28, "r²SCAN_permittivity_at_Γ_as_a_median_of_three_cells": {"static": 42.15, "optical": 8.98}, "gap_at_Γ_eV": {"r²SCAN": 1.71, "r²SCAN+rVV10": 1.7, "PBEsol": 1.41, "HSE06": 2.33, "DD-PBE0": 2.14}}, "definitions": "A cell's barrier is the highest top on the lowest chain of hops found that takes the guest from its lowest site to a site at least 10 Å away, and counts from the lowest site. The search, in r²SCAN, pulled the guest from the low sites in many directions, ran elastic bands between some of them, converged the saddles that mattered, and relaxed to both sides of each. The other methods were run only at the first site and r²SCAN's one or two highest tops, so they can miss their own highest. It's that atom's own barrier, with no field and no other defect. The charge is the whole cell's, and the barrier has no correction for its images. The film's strain energy is that of its atoms as they stand, with the guest taken away, over the untouched film. Its lasting change compares the last site with the first, each emptied and relaxed. Two of the film's atoms count as bonded up to 0.33 Å over their covalent radii's sum, unless both are Si, Ge, B or P and they share two or more N, O or C neighbours. A bond is listed as broken or made only if their distance also changes by over 0.5 Å, and a metal's contacts with metals, Si or Ge aren't listed.", "this_charge's_mean_energy_over_the_stablest_at_mid-gap_eV": {"r²SCAN": 0.0, "HSE06": 0.0}, "mean_barrier_eV": {"r²SCAN": 3.1, "r²SCAN+rVV10": 3.1, "PBEsol": 2.42, "HSE06": 2.88, "DD-PBE0": 2.87}, "methods_spread_percent_of_r²SCAN's": 22, "methods_agree_on_the_cells'_order": false, "rates": {"about": "log₁₀ of the rate a second of such a move, from each method's mean barrier, with an assumed prefactor of 10¹³ a second, no field, and the film and the charge unchanged. An error of 0.2 eV is 1.5 powers of ten at 400 °C.", "100 °C": {"r²SCAN": -28.9, "r²SCAN+rVV10": -28.9, "PBEsol": -19.7, "HSE06": -25.9, "DD-PBE0": -25.8, "r²SCAN's_slowest_and_fastest_cells": [-30.2, -27.5]}, "400 °C": {"r²SCAN": -10.2, "r²SCAN+rVV10": -10.2, "PBEsol": -5.1, "HSE06": -8.6, "DD-PBE0": -8.5, "r²SCAN's_slowest_and_fastest_cells": [-10.9, -9.5]}}, "by_cell": {"cell 1": {"search": "8 paths that a learned potential proposed, 242 pulls and 18 bands met 170 sites and 40 converged saddles, in 12,352 force calls, of which the last 5,003 gained little or nothing.", "barrier_eV": {"r²SCAN": 3.2, "r²SCAN+rVV10": 3.23, "PBEsol": 2.38, "HSE06": 2.9, "DD-PBE0": 2.99}, "r²SCAN": {"lowest_site": {"film's_bonds_changed": "none", "neighbours_Å": "N 2.06, N 2.13, N 2.14, N 2.27", "guest's_Bader_charge_e": 0.63, "cell's_moment_μB": 0, "highest_filled_level": {"over_the_film's_valence_edge_eV": 0.0, "share_on_the_guest": 0.27}, "film's_strain_energy_eV": 1.71, "atoms_within_3.6_Å_of_the_guest_xyz": "N -1.86 -0.86 -0.22; N -0.02 -1.10 1.83; N -1.19 1.63 -0.70; N 2.08 0.66 -0.62; Ta -2.64 0.83 0.49; N -0.61 -3.03 -0.31; Ta 0.79 -2.78 1.25; N -2.05 0.99 2.30; Ta -1.85 -1.84 -2.13; Ta 3.21 -1.00 -0.67; N 2.19 -2.66 -0.41; N -0.01 -2.12 -2.84; N 1.68 2.92 1.23"}, "highest_top": {"distance_from_the_lowest_site_Å": 8.8, "film's_bonds_changed_since_then": {"broken": {"Ta–N": 1}, "made": {"N–N": 1, "Ta–N": 1}}, "neighbours_Å": "N 1.95, N 2.26, N 2.29, N 2.43, Ta 2.60, Ta 2.68, Ta 2.77", "guest's_Bader_charge_e": 0.1, "cell's_moment_μB": 0, "highest_filled_level": {"over_the_film's_valence_edge_eV": 0.34, "share_on_the_guest": 0.32}, "film's_strain_energy_eV": 3.4, "atoms_within_3.6_Å_of_the_guest_xyz": "N -0.37 -0.46 1.86; N 1.57 1.15 -1.14; N -1.26 1.87 -0.42; N -0.60 -0.43 -2.31; Ta -0.79 1.69 1.81; Ta 0.75 -2.07 1.45; Ta -0.14 1.68 -2.09; N 1.60 -2.09 -0.68; Ta 2.71 -0.38 -0.42; Ta 0.30 -2.17 -2.29; N 2.75 -0.58 1.48; N -1.03 -2.98 1.06; N 0.80 2.67 1.94; N -2.36 -2.47 0.82"}, "hops": [{"top_eV": 2.18, "neighbours_at_the_top_Å": "N 2.02, N 2.09, N 2.11, N 2.37", "next_site_eV": 0.93, "neighbours_there_Å": "N 2.00, N 2.06, N 2.09, N 2.17", "guest_moves_Å": 3.2, "film's_largest_move_Å": 0.5, "lesser_sites_passed": 4}, {"top_eV": 2.64, "neighbours_at_the_top_Å": "N 2.03, N 2.04, N 2.21, N 2.65", "next_site_eV": 0.8, "neighbours_there_Å": "N 2.10, N 2.10, N 2.12, N 2.14, Ta 2.61, Ta 2.64", "guest_moves_Å": 1.7, "film's_largest_move_Å": 0.6, "lesser_sites_passed": 1}, {"top_eV": 1.67, "neighbours_at_the_top_Å": "N 1.96, N 2.16, N 2.26, N 2.39", "next_site_eV": 1.11, "neighbours_there_Å": "N 2.01, N 2.06, N 2.13, N 2.29, Ta 2.79", "guest_moves_Å": 1.6, "film's_largest_move_Å": 0.5, "lesser_sites_passed": 1}, {"top_eV": 1.72, "neighbours_at_the_top_Å": "N 1.99, N 2.18, N 2.21, N 2.46, Ta 2.70", "next_site_eV": 0.39, "neighbours_there_Å": "N 2.03, N 2.04, N 2.06, N 2.20, N 2.58, Ta 2.65", "guest_moves_Å": 2.6, "film's_largest_move_Å": 0.4, "lesser_sites_passed": 2}, {"top_eV": 2.24, "neighbours_at_the_top_Å": "N 2.06, N 2.06, N 2.07, N 2.17, N 2.52, Ta 2.67", "next_site_eV": 1.03, "neighbours_there_Å": "N 2.02, N 2.07, N 2.45, N 2.61, Ta 2.73, Ta 2.81, Ta 3.12", "guest_moves_Å": 0.4, "film's_largest_move_Å": 0.7, "lesser_sites_passed": 3}, {"top_eV": 3.2, "neighbours_at_the_top_Å": "N 1.95, N 2.26, N 2.29, N 2.43, Ta 2.60, Ta 2.68, Ta 2.77", "next_site_eV": 1.07, "neighbours_there_Å": "N 2.01, N 2.04, Ta 2.61", "guest_moves_Å": 6.1, "film's_largest_move_Å": 0.4, "lesser_sites_passed": 4}], "film's_bonds_changed_at_the_end": {"made": {"N–N": 1}}, "lasting_change_in_the_film_eV": 1.58}}, "cell 2": {"search": "6 paths that a learned potential proposed, 270 pulls and 17 bands met 149 sites and 33 converged saddles, in 12,594 force calls, of which the last 5,632 gained little or nothing.", "barrier_eV": {"r²SCAN": 3.0, "r²SCAN+rVV10": 2.97, "PBEsol": 2.46, "HSE06": 2.86, "DD-PBE0": 2.74}, "r²SCAN": {"lowest_site": {"film's_bonds_changed": {"broken": {"Ta–N": 6}, "made": {"Ta–N": 5}}, "neighbours_Å": "N 1.98, N 2.02, N 2.03, N 2.03, Ta 3.05", "guest's_Bader_charge_e": 0.63, "cell's_moment_μB": 0, "film's_strain_energy_eV": 2.35, "atoms_within_3.6_Å_of_the_guest_xyz": "N -1.70 0.87 0.52; N -0.82 -1.77 0.52; N 1.92 -0.61 -0.22; N 0.88 1.81 -0.25; Ta 1.57 -2.11 1.00; Ta -1.44 2.30 -0.91; Ta -1.46 -0.61 -2.61; N 0.20 0.43 -3.09; Ta 2.88 1.14 -0.79; N 0.59 -1.44 2.79; Ta -2.97 -1.14 0.35; N 0.18 1.73 2.87; N -2.38 1.26 -2.29"}, "highest_top": {"distance_from_the_lowest_site_Å": 4.9, "film's_bonds_changed_since_then": {"broken": {"Ta–N": 10}, "made": {"Ta–N": 11}}, "neighbours_Å": "N 2.04, N 2.12, N 2.14, N 2.25, N 2.48", "guest's_Bader_charge_e": 0.48, "cell's_moment_μB": 0, "highest_filled_level": {"over_the_film's_valence_edge_eV": 0.47, "share_on_the_guest": 0.33}, "film's_strain_energy_eV": 2.69, "atoms_within_3.6_Å_of_the_guest_xyz": "N -1.30 1.32 0.87; N 1.57 -1.41 -0.14; N -0.53 -0.21 -2.06; N -1.18 -1.40 1.30; N 1.15 0.88 2.01; Ta -0.86 0.32 2.53; Ta 1.35 -1.02 -2.13; Ta -2.53 1.05 -0.57; N 2.62 0.93 -0.44; Ta 0.27 -2.67 0.92; Ta 2.52 -0.31 1.43; N 1.38 -1.88 2.37; N -0.41 -3.36 -0.91; N 1.44 3.16 0.88"}, "hops": [{"top_eV": 1.33, "neighbours_at_the_top_Å": "N 2.02, N 2.06, N 2.08, Ta 3.58", "next_site_eV": 0.72, "neighbours_there_Å": "N 2.05, N 2.06, N 2.12, N 2.36", "guest_moves_Å": 1.5, "film's_largest_move_Å": 1.5, "lesser_sites_passed": 3}, {"top_eV": 2.4, "top_is": "the highest point of a pull or a band, as no saddle converged", "neighbours_at_the_top_Å": "N 2.05, N 2.09, N 2.12, N 2.13, Ta 2.64", "next_site_eV": 1.14, "neighbours_there_Å": "N 2.05, N 2.05, N 2.09, N 2.09", "guest_moves_Å": 2.6, "film's_largest_move_Å": 0.5, "lesser_sites_passed": 1}, {"top_eV": 2.51, "neighbours_at_the_top_Å": "N 1.97, N 1.99, N 2.06, Ta 2.85", "next_site_eV": 1.67, "neighbours_there_Å": "N 1.98, N 2.04, N 2.08, N 2.13", "guest_moves_Å": 0.8, "film's_largest_move_Å": 1.0, "lesser_sites_passed": 1}, {"top_eV": 3.0, "neighbours_at_the_top_Å": "N 2.04, N 2.12, N 2.14, N 2.25, N 2.48", "next_site_eV": 1.01, "neighbours_there_Å": "N 2.07, N 2.07, N 2.09, N 2.23, N 2.60", "guest_moves_Å": 3.0, "film's_largest_move_Å": 1.1, "lesser_sites_passed": 1}, {"top_eV": 2.23, "neighbours_at_the_top_Å": "N 2.04, N 2.07, N 2.25", "next_site_eV": 0.85, "neighbours_there_Å": "N 1.97, N 2.06, N 2.09, N 2.20", "guest_moves_Å": 3.7, "film's_largest_move_Å": 0.7, "lesser_sites_passed": 2}, {"top_eV": 2.19, "top_is": "the highest point of a pull or a band, as no saddle converged", "neighbours_at_the_top_Å": "N 2.02, N 2.03, N 2.11, Ta 2.54, N 2.56, Ta 2.72", "next_site_eV": 0.52, "neighbours_there_Å": "N 1.99, N 2.02, N 2.07, N 2.09", "guest_moves_Å": 2.2, "film's_largest_move_Å": 1.5, "lesser_sites_passed": 1}], "film's_bonds_changed_at_the_end": {"broken": {"Ta–N": 9}, "made": {"Ta–N": 15}}, "lasting_change_in_the_film_eV": -0.19}}}, "doubts": ["Some of these results are doubtful; see the notes after them."], "notes_on_the_results": {"doubts": ["At the highest top in cell 1, in r²SCAN, r²SCAN+rVV10, PBEsol, HSE06 and DD-PBE0, a hole lies in the film, or in a new bond between its anions.", "In cell 1 the guest leaves the film damaged, so a lower way probably exists, which may be a collective one."]}, "run_times": ["further relaxations at one charge, in r²SCAN at the searches' cutoff, in our DFT code, 2 runs (113 atoms): 103 to 116 s each on one H100.", "a stretch of the search for hops, in r²SCAN at the searches' cutoff, in our DFT code, 4 runs (113 atoms): 418 to 917 s each on one H100.", "searches for saddles and their ends with a learned potential, and not DFT, 4 runs (113 atoms): 350 to 728 s each on one shared H100.", "saddles from proposed paths, in r²SCAN at the searches' cutoff, in our DFT code, 2 runs (113 atoms): 170 to 313 s each on one H100.", "bands that could complete a lower chain, in r²SCAN at the searches' cutoff, in our DFT code, 2 runs (113 atoms): 40 to 48 s each on one H100.", "single points in r²SCAN, with the search for lower states, in our DFT code, 8 runs (112 to 113 atoms): 277 to 1,461 s each on 8 vCPUs (AMD EPYC 9755).", "single points in r²SCAN, then r²SCAN+rVV10, then PBEsol, with the search for lower states, in our DFT code, 4 runs (113 atoms): 334 to 904 s each on 8 vCPUs (AMD EPYC 9755).", "single points in HSE06, then DD-PBE0, with the search for lower states, in our DFT code, 4 runs (113 atoms): 45 to 57 s each on one H100.", "relaxations of the film with the guest taken out, in r²SCAN at the searches' cutoff, in our DFT code, 2 runs (112 atoms): 328 to 334 s each on 4 vCPUs (AMD EPYC 9755)."]}